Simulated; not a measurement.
{"formula": "KNbOCl4", "space_group": "C2", "property": "band gap", "method": {"name": "HSE06, without phonons or spin–orbit coupling, but for the values that name the coupling", "program": "dft", "known_error": "In our tests on 25 oxides of early transition metals to which it gave 2 to 4 eV, HSE06 missed the measured gap, mostly an edge of absorption, by 0.4 eV on average, and was usually too wide."}, "notes": ["HSE06's band edges were sought on its k-mesh, at points where the ground state's bands lie at or near their edges, and where its own levels pointed to a narrower gap. So a place that symmetry doesn't fix is usually taken from those bands, and is only rough.", "Coordinates of k are in the reciprocal axes of the conventional cell."], "values": {"band_gap_eV": 3.68, "gap_type": "indirect, but nearly direct", "valence_top_at": "near k = (0.74, 0.19, 0.05)", "conduction_bottom_at": "zone-boundary point k = (1, 0, 0)", "least_direct_gap_eV": 3.69, "least_direct_gap_at": "zone-boundary point k = (1, 0, 0)", "band_gap_with_spin_orbit_eV": 3.67}, "structure": {"cell": {"a": 12.165, "b": 3.996, "c": 7.144, "beta": 107.76}, "sites": [["K", "2a", 0, 0, 0], ["Nb", "2b", 0, 0.5613, 0.5], ["O", "2b", 0, 1.0016, 0.5], ["Cl", "4c", 0.1415, 0.493, 0.3334], ["Cl", "4c", 0.1463, 0.4933, 0.8106]], "relaxed_in": "r²SCAN+rVV10", "starting_structure": "a calculated one, made by putting other elements into a structure from the Materials Project or the Crystallography Open Database and relaxing it with the learned potential PET-OMat"}, "ground_state": {"method": "r²SCAN+rVV10", "program": "dft", "energy_above_hull_meV_per_atom": 0, "band_gap_eV": 2.82, "magnetic_order": "none"}, "notes_on_the_results": {"notes": ["The gap with spin–orbit coupling is HSE06's, less the 0.01 eV that the coupling takes from the gap in r²SCAN on this structure."]}, "run_times": {"this_property": ["HSE06 single point with band energies (7 atoms, 72 k-points, bands at 5 k-points): 18 s on 16 vCPUs (AMD EPYC).", "r²SCAN single point, 2 runs (7 atoms): 7 s (72 k-points) and 12 s (225 k-points) on 4 vCPUs (AMD EPYC).", "r²SCAN single point with band energies, 2 runs (7 atoms, 72 k-points): 7 s (bands at 20 k-points) and 14 s (bands at 139 k-points) on 4 vCPUs (AMD EPYC).", "r²SCAN+SOC single point with band energies (7 atoms, 72 k-points, with a search for the band edges over many further k-points): 20 s on 16 vCPUs (AMD EPYC).", "Together these used 13 vCPU-minutes.", "Of these, the runs added for a study of the band edges with spin–orbit coupling (methods run: r²SCAN, r²SCAN+SOC) used 8.0 vCPU-minutes.", "A calculation may also rest on runs that weren't added for it."]}}